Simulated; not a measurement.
{"formula": "Sc3AgO", "space_group": "I4/mcm", "property": "optical response and colour of a metal", "method": {"name": "r²SCAN", "program": "dft", "known_error": "In our tests on 21 metals, its reflectance near 633 nm missed the measured one by 4 percentage points in the median, but by 19 to 28 in copper, TiN and AuAl₂, and in an earlier test by 38 in VN."}, "notes": ["The spectrum is that of independent particles, without local fields or spin–orbit coupling. The free electrons' damping isn't calculated, but taken as 0.1 eV. The transitions between bands are smeared by 0.1 eV, and their lifetimes, which would smooth peaks and dips, are left out.", "A reflectance is a flat surface's at normal incidence, and the colour is that of its mirror reflection in daylight. They and ε are means over polarisations. The film is free-standing and has that mean ε, and the sunlight is AM1.5G. The sphere is far smaller than the wavelength, and a value for a range is a mean over photon energy.", "r²SCAN puts the filled d bands of Ag too high, so any transitions from them begin too low, in a true metal by some tenths of an eV.", "The lowest plasmon is taken as the first energy at which ε₁ rises through zero with an ε₂ under 2, or under 5 if that zero is sharp. The strongest peak of energy loss can lie far higher. Over 8 eV ε₁ often grazes zero, so the plasmon can be many eV wide, and another zero could have counted. Its energy hasn't been tested against measurement.", "The remaining notes are on the crystal's structure and ground state.", "r²SCAN puts Cu's and Ag's filled d levels too high, so such a compound's gap is typically 0.6 to 1.1 eV too narrow, and can close."], "values": {"unscreened_plasma_energy_of_free_electrons_eV": 1.78, "least_unscreened_plasma_energy_over_polarisations_eV": 1.56, "polarisation_of_plasmon_and_onset": "along c", "lowest_plasmon_eV": 8.56, "interband_onset_eV": null, "reflectance_percent": {"450 nm": 45, "550 nm": 44, "633 nm": 49, "650 nm": 49}, "permittivity_at_633_nm": {"ε1": 2.3, "ε2": 17}, "interband_ε2": {"0.5 eV": 29, "0.75 eV": 28, "1 eV": 22, "1.25 eV": 19, "1.5 eV": 19, "2 eV": 16, "3 eV": 11, "5 eV": 6.4}, "colour_CIELAB": {"L*": 73, "a*": 4, "b*": 1, "C*": 4}, "sunlight_absorbed_by_an_opaque_piece_percent": 52, "daylight_through_a_10_nm_film_percent": 32, "width_of_hyperbolic_range_eV": 0.0, "absorption_of_a_small_sphere_in_water_um2_per_um3": {"400 to 700 nm": 18, "700 to 1350 nm": 5.9}, "mean_interband_ε2_from_800_to_2500_nm": 23}, "structure": {"cell": {"a": 6.155, "c": 8.913}, "sites": [["Sc", "4a", 0, 0, 0.25], ["Sc", "8h", 0.1998, 0.6998, 0], ["Ag", "4b", 0, 0.5, 0.25], ["O", "4c", 0, 0, 0]], "relaxed_in": "r²SCAN", "starting_structure": "a calculated one from the Open Quantum Materials Database"}, "ground_state": {"method": "r²SCAN", "program": "dft", "energy_above_hull_meV_per_atom": 0, "magnetic_order": "none"}, "notes_on_the_results": {"notes": ["The free electrons' plasma energy is 1.78 eV (1.6 across c and 2.2 along c). The plasmon is given for light polarised along c, where the crystal conducts best. That polarisation's ε₁ first rises through zero at 0.52 eV, but with an ε₂ of 48 that is too damped to count as a plasmon. The lowest zero that is sharp, or has little loss, is the plasmon at 8.56 eV.", "For light polarised along c, the ε₂ of the transitions between bands is already over 1 at 0.3 eV, the lowest energy that is looked at, so no onset is given. A clear window, in which it stays under 1 just above the plasmon, is looked for only where the plasmon lies under 5 eV.", "At 633 nm, by axis, ε is 3.8 + 18i across c and −0.61 + 15i along c.", "The absorption of a small sphere of it in water has no strong, clear peak between 0.5 and 5 eV, but rises to 63 μm² per μm³ by 5 eV. The sphere's plasmon needs ε₁ near −3.5 and a small ε₂.", "From 4.71 eV to 5.33 eV, ε₁ is negative for one polarisation and positive for another, and that is the widest of several such stretches. But to count as hyperbolic it has to be larger in size than ε₂ in both, and no such range is 0.05 eV wide. Within that stretch it comes nearest at 5.11 eV, where ε is 0.70 + 6.4i across c and −0.68 + 6.2i along c."]}, "run_times": {"this_property": ["r²SCAN single point with independent-particle optics (10 atoms, 7×7×7 k-mesh, 81 empty bands): 19 min on 4 vCPUs (AMD EPYC)."]}}